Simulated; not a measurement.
{"formula": "BaSr4Au2O8", "space_group": "I4/mmm", "property": "point defect", "of": {"defect": "Ba on Au's site"}, "method": {"name": "DD-RSH-CAM supercell at one k-point, with the atoms held where r²SCAN left them after a search in PBEsol, and corrected for its size", "program": "VASP 6.6.1, with our DFT code for the band gap and the permittivities, and pydefect 0.10.1 for the correction"}, "notes": ["Charges from +1 to −1 were calculated, in a supercell of 60 atoms whose images lie 10.7 Å apart. There, at one mean-value k-point, away from Γ, VASP relaxed eleven defect structures with PBEsol, and then, with r²SCAN, the best at each charge that the defect held. A relaxation stops, often at its first step in the second functional, once it is predicted to gain under 4 meV more in the first or 8 meV in the second, and that gain is counted. One that runs out of steps may have up to 50 meV left. The size correction (after Kumagai and Oba) uses a static permittivity of 12.4 to 13.4 by axis.", "Each charge's spin was chosen at a k-point that splits degenerate levels, and in PBEsol unless another came close there, so a higher one may be the true one. Only the nearest neighbours are listed, so longer bonds may be left out.", "The remaining notes are on the crystal's structure and ground state.", "In our tests on compounds of Rh, Ir, Pd, Pt or Au with oxygen or a halogen, the gap in r²SCAN was typically 30 to 50% narrower than HSE06's, which may itself be too wide."], "caution": "Some of these results are doubtful; see the notes after them.", "values": {"host_band_gap_eV": 4.4, "stable_charges": null, "transition_levels": [{"charges": "+1/0", "above_valence_band_eV": null, "below_conduction_band_eV": null}, {"charges": "0/-1", "above_valence_band_eV": 2.18, "below_conduction_band_eV": 2.22}]}, "structure": {"cell": {"a": 8.434, "c": 6.584}, "sites": [["Ba", "2a", 0, 0, 0], ["Sr", "8h", 0.2784, 0.2784, 0], ["Au", "4d", 0, 0.5, 0.25], ["O", "16n", 0, 0.2603, 0.2432]], "relaxed_in": "r²SCAN", "starting_structure": "a calculated one, made by putting other elements into a structure from the Materials Project or the Crystallography Open Database and relaxing it with the learned potential PET-OMat"}, "ground_state": {"method": "r²SCAN", "program": "our DFT code", "energy_above_hull_meV_per_atom": 0, "magnetic_order": "none"}, "notes_on_the_results": {"notes": ["VASP then ran DD-RSH-CAM on four of the defect's structures and on the perfect cell, with the atoms held. Those are the states that were stable in r²SCAN or might become so, and the hybrid hasn't tested any other charge. The valence-band top is the perfect cell's highest level, moved by r²SCAN's step from its k-point to the true top, and the gap of 4.4 eV is DD-RSH-CAM's by our DFT code. These values leave out spin–orbit coupling, which narrows the ground state's gap by 0.04 eV. DD-RSH-CAM's share of exact exchange falls from 100% at short range to 23% at long range, which is the inverse of the crystal's electronic permittivity, and is half way between at 0.3 Å. Where a band edge is made of d levels whose shell isn't full, DD-RSH-CAM's gap can be far too wide: by 1 to 3 eV in the monoxides from MnO to NiO (Liu et al., 2020, J. Phys.: Condens. Matter 32, 015502). In our tests it is 0.7 eV too wide in TiO₂, whose shell is empty, and in LiCoO₂, whose cobalt has no moment, it is 6.5 eV where HSE06 gives 4.2.", "The study in r²SCAN has these doubts. At a charge of +1, but for the move of the valence-band top to HSE06's, holes are bound hardly more deeply than in the perfect crystal, if at all, and may lie on the host. So that charge isn't counted. Whether a charge more positive than 0 is stable isn't known, since that turns on an energy that this method can't give. The hybrid ran only on its structures, so a level beside a charge of +1 isn't settled here either.", "As the Fermi level rises through the gap, the defect's charge seems to go from +1 to 0, then −1. (+1/0) isn't settled, and came out 1.87 eV above the valence-band top and 2.53 eV below the conduction-band bottom. (0/−1) lies 2.18 eV above the valence-band top and 2.22 eV below the conduction-band bottom.", "Counting from the valence-band top, the study from r²SCAN's energies, in HSE06's gap of 3.0 eV, has (+1/0) at 1.08 eV; (0/−1) at 1.40 eV. That puts (+1/0) 1.94 eV and (0/−1) 1.61 eV below HSE06's conduction-band bottom. Not all of that study's levels are settled.", "At a charge of −1, it has 4 O at 2.45 Å, where Au had 4 O at 2.02 Å, and lies 0.4 Å off the site. At a charge of 0, with one unpaired electron and 91% of the atoms' spin on two O, it has 4 O at 2.34 to 2.44 Å, where Au had 4 O at 2.02 Å, and lies 0.3 Å off the site. At a charge of +1, with two unpaired electrons and 92% of the atoms' spin on four O, it has 4 O at 2.33 Å, where Au had 4 O at 2.02 Å."], "on_the_method": {"known_error": "This sort of defect wasn't checked systematically, but donors' levels deeper than 0.1 eV were 0.4 eV from measured ones on average, and anion vacancies' 0.2 eV."}}, "run_times": {"this_property": ["Our DFT code, r²SCAN DFPT permittivity and Born charges with their ground state (15 atoms, 4×4×4 k-mesh, further k-points of its own for the field's response): 28 s on 16 vCPUs (AMD EPYC).", "Our DFT code, RPA@r²SCAN dielectric matrix at one q-point with its ground state (15 atoms, 3 k-points, 977 empty bands, 150 eV screening cutoff): 17 s on 16 vCPUs (Intel Xeon).", "Our DFT code, DD-RSH-CAM single point (15 atoms, 45 k-points): 27 s on 16 vCPUs (AMD EPYC).", "Our DFT code, DD-RSH-CAM's screened stand-in single point with band energies (15 atoms, 45 k-points, bands at 1 k-point): 37 s on 16 vCPUs (AMD EPYC).", "Our DFT code, r²SCAN single point (15 atoms, 45 k-points): 9 s on 4 vCPUs (Intel Xeon).", "Our DFT code, HSE06 single point with band energies (15 atoms, 45 k-points, bands at 1 k-point): 44 s on 16 vCPUs (AMD EPYC).", "Our DFT code, r²SCAN single point with band energies (15 atoms, 5×5×5 k-mesh, bands at 4 k-points): 12 s on 4 vCPUs (Intel Xeon).", "Our DFT code, r²SCAN DFPT Γ-point phonons, permittivity and Born charges with their ground state (15 atoms, 4×4×4 k-mesh, further k-points of its own for the field's response): 43 s on 16 vCPUs (AMD EPYC).", "pydefect, finite-size charge corrections, 19 runs: 2 to 3 s each on 4 vCPUs, summing to 51 s.", "Its runs, timed or not, include those on the perfect crystal, and the semilocal search for the defect's structures."]}}